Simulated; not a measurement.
{"formula": "Mn2PtAl", "space_group": "I-4m2", "property": "Bader charges", "method": {"name": "r²SCAN, with Bader's analysis of the density", "program": "our DFT code", "known_error": "In our tests on over 100 crystals, our DFT code's and VASP's mean charges of an element differed by 0.01 e in the median, and by about 0.3 e at most, in perchlorates, where our DFT code's match a calculation with all the electrons."}, "notes": ["Sites are numbered by element in the order of the structure's list, and are given only where an element's atoms differ by 0.05 e or more.", "A Bader charge is not an oxidation state: in a salt it's usually smaller, and in an alloy it also counts how the atoms share the space.", "Our own script averages the atoms' charges, and gives any maximum of the density on a bond between two like atoms of a non-metal or metalloid to those atoms.", "Electrons between the atoms, as in an electride, count as an atom's unless the density has a maximum there.", "The values leave out spin–orbit coupling.", "The remaining notes are on the crystal's structure and ground state.", "r²SCAN can give a metal moments that are too large, or that the real one lacks, and can choose the wrong order.", "r²SCAN's large moments on Mn made several metals' volumes over 5% too large in our tests."], "caution": "The crystal's structure or ground state is in some doubt; see the notes after the results.", "structure": {"cell": {"a": 3.959, "c": 7.319}, "sites": [["Mn", "2a", 0, 0, 0], ["Mn", "2c", 0, 0.5, 0.25], ["Pt", "2b", 0, 0, 0.5], ["Al", "2d", 0, 0.5, 0.75]], "relaxed_in": "r²SCAN", "starting_structure": "a calculated one from the Alexandria database"}, "values": {"mean_charges_e": {"Mn": 0.46, "Pt": -2.46, "Al": 1.54}, "charges_of_unlike_sites_e": {"Mn1": 0.38, "Mn2": 0.54}, "mean_basin_volumes_Å3": {"Mn": 12.1, "Pt": 25.3, "Al": 7.8}}, "ground_state": {"method": "r²SCAN", "program": "our DFT code", "energy_above_hull_meV_per_atom": 4, "magnetic_order": "antiferromagnetic"}, "notes_on_the_results": {"notes": ["The remaining notes are on the crystal's structure and ground state.", "In its magnetic order, a distortion strains the crystal by up to 1.2% and shifts atoms by up to 0.04 Å, which is averaged out in the structure that is given."]}, "run_times": {"this_property": ["Our DFT code, r²SCAN single point with Bader charges (8 atoms, 800 k-points, spin-polarised): 68 s on 16 vCPUs (AMD EPYC)."]}}